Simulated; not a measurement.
{"formula": "Sr3Pd8Ag", "space_group": "R3m", "property": "relaxed structure and formation energy", "method": {"name": "r²SCAN", "program": "dft", "known_error": "On alloys and other crystals with few anions or none in our tests, it missed measured formation enthalpies by 0.05 eV per atom and volumes by 1.5% on average. Its competing phases and elements may have used any of our builds. Put on one zero, their energies agreed within 0.13 meV per atom in nine of ten, but about one magnetic run in fifty ended in another state."}, "notes": ["A learned potential took the relaxation's first steps, and DFT finished it. No distortion of lower symmetry was looked for, except any that an order of spins or orbitals brings, so the crystal may be unstable against one.", "The hull is built from a list of measured and predicted phases of these elements, in the same method. Most of those were relaxed by a learned potential and then loosely by DFT, which in a few left the potential's cell as it was.", "In our tests the cohesive energies of 22 transition metals missed by 0.4 eV per atom on average, and a compound carries its elements' errors in proportion.", "The states at the Fermi level are averaged over about 0.1 eV.", "A label such as Sr1 counts that element's sites, in the structure's order.", "The formation energy is relative to fcc Sr (ferromagnetic in r²SCAN, unlike the real metal; the moments lower that metal by about 8 meV per Sr atom), fcc Pd (ferromagnetic in r²SCAN, unlike the real metal; the moments lower that metal by about 10 meV per Pd atom) and fcc Ag.", "Our list of phases has no other structure of this formula, so none was compared."], "values": {"formation_energy_eV_per_atom": -0.514, "energy_above_hull_meV_per_atom": 25, "cohesive_energy_eV_per_atom": 3.94, "band_gap_eV": 0.0, "states_at_fermi_level_per_eV_per_atom": 0.53, "unenhanced_sommerfeld_coefficient_mJ_per_K2_per_mol_of_atoms": 1.26, "density_g_per_cm3": 8.74, "volume_Å3_per_atom": 19.35, "magnetic_order": "none", "dimensions_of_bonding": 3, "is_polar": true, "nearest_neighbours_Å": {"Pd–Pd": 2.7, "Pd–Ag": 3.03, "Sr–Pd": 3.07}, "neighbours": {"Sr1": "12 Pd (3 at 3.07, 3 at 3.19 and 6 at 3.26 Å), 3 Ag at 3.27 Å and 1 Sr at 3.45 Å", "Sr2": "12 Pd (9 at 3.22 and 3 at 3.25 Å) and 4 Sr at 3.45 Å", "Sr3": "12 Pd (6 at 3.11, 3 at 3.26 and 3 at 3.44 Å), 1 Ag at 3.29 Å and 3 Sr at 3.45 Å", "Pd1": "6 Pd (3 at 2.70 and 3 at 2.72 Å), 3 Ag at 3.19 Å and 3 Sr at 3.19 Å [icosahedron]", "Pd2": "6 Pd at 2.76 Å and 6 Sr (3 at 3.22 and 3 at 3.26 Å) [icosahedron]", "Pd3": "6 Pd at 2.72 to 2.76 Å, 1 Ag at 3.03 Å and 5 Sr (2 at 3.22, 2 at 3.26 and 1 at 3.44 Å) [icosahedron]", "Pd4": "6 Pd (1 at 2.70, 4 at 2.74 and 1 at 2.76 Å), 4 Sr (1 at 3.07, 2 at 3.11 and 1 at 3.25 Å) and 2 Ag at 3.29 Å [icosahedron]", "Ag": "12 Pd (3 at 3.03, 3 at 3.19 and 6 at 3.29 Å) and 4 Sr (3 at 3.27 and 1 at 3.29 Å)"}, "lowest_mixture_of_other_formulas": [{"formula": "SrPd3", "space_group": "R-3m", "share_of_atoms": 0.5, "formation_energy_eV_per_atom": -0.54, "structure_is_from": "Alexandria"}, {"formula": "Sr3Pd7Ag2", "space_group": "R-3m", "share_of_atoms": 0.5, "formation_energy_eV_per_atom": -0.537, "structure_is_from": "Alexandria"}], "energy_above_that_mixture_meV_per_atom": 25}, "structure": {"cell": {"a": 5.481, "c": 26.773}, "sites": [["Sr", "3a", 0, 0, 0], ["Sr", "3a", 0, 0, 0.1289], ["Sr", "3a", 0, 0, 0.5133], ["Pd", "3a", 0, 0, 0.317], ["Pd", "3a", 0, 0, 0.8173], ["Pd", "9b", 0.1671, 0.8329, 0.3994], ["Pd", "9b", 0.1667, 0.8333, 0.9018], ["Ag", "3a", 0, 0, 0.6362]], "relaxed_in": "r²SCAN", "before_relaxation": {"source": "a calculated one from the Alexandria database", "space_group": "R3m", "cell": {"a": 5.534, "c": 27.065}, "sites": [["Sr", "3a", 0, 0, 0], ["Sr", "3a", 0, 0, 0.129], ["Sr", "3a", 0, 0, 0.5134], ["Pd", "3a", 0, 0, 0.3171], ["Pd", "3a", 0, 0, 0.8175], ["Pd", "9b", 0.167, 0.833, 0.3996], ["Pd", "9b", 0.1667, 0.8333, 0.9017], ["Ag", "3a", 0, 0, 0.6359]]}}, "notes_on_the_results": {"notes": ["No lower state came from starting with parallel spins."]}, "run_times": {"relaxation_and_ground_state": ["The learned potential PET-MAD, first guess at the structure, which DFT may not use (12 atoms): 12 s on 4 vCPUs (AMD EPYC).", "r²SCAN single point, 5 runs (12 atoms): from 16 s (49 k-points, spin-polarised) to 35 s (196 k-points, spin-polarised, light settings) on 4 vCPUs (AMD EPYC), summing to 2.2 min.", "r²SCAN relaxation (12 atoms, 196 k-points, 4 steps): 14 s on 16 vCPUs (AMD EPYC).", "r²SCAN single point with band energies (12 atoms, 196 k-points, bands at 98 k-points): 17 s on 16 vCPUs (AMD EPYC).", "Together these used 18 vCPU-minutes."]}}